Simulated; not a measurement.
{"material": "amorphous Co₅₅B₂₂Al₁₈Sc₅", "nominal_atomic_percent": {"Al": 18.0, "B": 22.0, "Co": 55.0, "Sc": 5.0}, "how_its_cells_were_made": "The learned potential PET-OMat-S 1.0 cooled 4 melts of about 100 atoms (starting temperature 2500 to 2700 K) at 69 to 73 K/ps, with its pressure corrected to DFT's, to 45% of their starting temperature, and then to 300 K in a few ps. VASP, in r²SCAN at one k-point, with collinear spin from a ferromagnetic start, then relaxed each glass's atoms and volume at 0 K. So fast a quench leaves more disorder than a real glass has, and the composition may really crystallise or unmix.", "cell": "Number 1 of 4. One cell's values scatter about the glass's.", "atoms_in_the_cell": {"Al": 18, "B": 22, "Co": 55, "Sc": 5}, "structure": {"method": "A learned potential's quench, relaxed in r²SCAN by VASP.", "cubic_cell_side_angstrom": 10.183, "positions_angstrom": {"Al": [[6.02, 1.09, 5.34], [3.93, 2.41, 1.46], [6.94, 3.31, 2.97], [9.02, 3.26, 1.14], [4.97, 3.78, 6.35], [8.61, 5.6, 2.69], [3.37, 10.07, 5.0], [3.48, 7.23, 4.88], [6.27, 3.14, 0.16], [3.92, 7.99, 0.72], [6.65, 0.59, 9.51], [4.23, 1.32, 8.89], [2.4, 5.71, 6.57], [3.72, 7.44, 8.05], [2.04, 3.72, 0.28], [2.25, 2.66, 4.46], [5.67, 0.78, 2.67], [4.3, 5.2, 0.59]], "B": [[5.99, 7.76, 7.65], [9.47, 5.7, 0.57], [5.89, 7.02, 1.13], [9.32, 1.44, 2.39], [4.37, 5.26, 8.23], [6.93, 5.12, 6.21], [4.93, 4.42, 2.8], [9.12, 3.24, 5.77], [8.26, 9.59, 0.45], [0.39, 2.12, 9.46], [1.27, 9.69, 10.18], [0.29, 2.23, 5.38], [8.48, 9.72, 4.65], [5.02, 0.25, 7.11], [0.46, 8.23, 7.79], [8.04, 2.54, 7.18], [5.52, 7.38, 4.33], [8.89, 8.12, 7.68], [0.97, 5.92, 0.09], [2.69, 7.64, 2.75], [0.64, 5.0, 7.68], [3.02, 9.67, 9.68]], "Co": [[2.35, 5.5, 8.89], [5.76, 6.59, 9.33], [7.59, 6.47, 7.8], [5.27, 6.15, 6.63], [1.79, 7.97, 9.36], [6.9, 7.35, 2.85], [9.37, 7.92, 3.93], [7.88, 5.06, 9.76], [0.85, 0.22, 8.31], [6.13, 5.32, 4.29], [6.4, 4.34, 8.11], [6.55, 9.26, 4.15], [2.89, 4.2, 2.56], [1.48, 8.6, 4.17], [1.93, 8.25, 6.44], [8.31, 9.46, 2.5], [1.07, 2.44, 2.21], [7.2, 3.25, 5.47], [10.03, 6.66, 6.42], [5.02, 8.64, 6.09], [4.48, 6.4, 2.75], [8.73, 0.5, 8.25], [3.92, 1.71, 6.31], [4.38, 8.81, 3.2], [9.77, 9.15, 6.13], [1.32, 0.68, 6.01], [2.37, 6.27, 1.37], [4.16, 3.56, 9.15], [5.08, 9.2, 8.72], [0.02, 4.17, 9.36], [2.19, 1.33, 10.11], [0.52, 4.79, 1.77], [6.18, 1.94, 7.59], [8.8, 4.51, 7.36], [0.66, 4.21, 5.85], [7.8, 1.24, 3.73], [3.02, 9.9, 7.6], [8.28, 2.64, 9.14], [6.46, 5.2, 1.57], [7.39, 8.52, 9.02], [8.68, 5.19, 5.03], [0.05, 0.54, 3.94], [7.62, 1.31, 1.27], [9.67, 8.83, 9.46], [3.58, 4.77, 4.73], [4.75, 2.8, 4.01], [9.84, 6.51, 8.86], [7.99, 7.17, 0.68], [4.48, 0.18, 0.74], [9.48, 3.15, 3.71], [10.05, 2.43, 7.49], [7.1, 9.66, 6.95], [6.33, 8.98, 1.06], [8.75, 1.15, 5.88], [9.99, 0.68, 0.64]], "Sc": [[7.56, 7.46, 5.6], [0.28, 7.88, 1.56], [2.29, 0.07, 2.22], [2.19, 2.91, 7.64], [1.11, 5.84, 3.95]]}}, "density": {"method": "The volume that VASP's r²SCAN gave after the learned potential's quench.", "known_error": "Against 31 measured amorphous metals it was 3% high on average, and its root-mean-square error in a change was 9%.", "g_per_cm3": 6.59}}